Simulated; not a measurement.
{"formula": "Ca4Al6O13", "space_group": "I-43m", "property": "large polarons", "method": {"name": "r²SCAN, by Fröhlich's model and Feynman's solution of it, from the band masses, the Born charges and the vibrations at Γ", "program": "dft", "known_error": "In our tests on six simple semiconductors and halides, the electrons' coupling lay within 20% of the value that follows from measurements in five (listed by Devreese, arXiv:cond-mat/0004497) and was half of it in CuCl (whose measured phonon we took from memory), and holes, edges of d or f bands and compounds of Pb, Bi or Po weren't tested."}, "notes": ["Masses are in electron masses, at the polar phonons' energy from each band edge, and α is the Fröhlich coupling. The model leaves out short-range forces, which can trap a carrier whatever its α.", "The remaining notes are on the crystal's structure and ground state.", "The gap in r²SCAN is typically 20 to 30% too narrow, by our tests."], "caution": "The crystal's structure or ground state is in some doubt; see the notes after the results.", "structure": {"cell": {"a": 8.794}, "sites": [["Ca", "8c", 0.1538, 0.1538, 0.1538], ["Al", "12d", 0.25, 0.5, 0], ["O", "2a", 0, 0, 0], ["O", "24g", 0.1396, 0.1396, 0.41]], "relaxed_in": "r²SCAN", "starting_structure": "a calculated one from the Materials Project"}, "values": {"electron_frohlich_coupling": 2.47, "electron_polaron_binding_meV": 157, "electron_polaron_mass_m_e": 0.78, "hole_frohlich_coupling": null, "hole_polaron_binding_meV": null, "hole_polaron_mass_m_e": null, "mean_longitudinal_polar_phonon_meV": 61}, "ground_state": {"method": "r²SCAN", "program": "dft", "energy_above_hull_meV_per_atom": 38, "magnetic_order": "none"}, "notes_on_the_results": {"notes": ["ε∞ is 2.60 and ε₀ is 6.35, and 1/ε∞ − 1/ε₀, as a mean over directions, is 0.227. The longitudinal polar modes that screen most lie between 16 and 112 meV. One mean stands for them only roughly.", "Electrons, at Γ: the conductivity mass is 0.48, and α uses ⟨√m⟩² = 0.48. Summed over the polar modes, α is 2.47, and with a mean phonon of 61 meV the length √(ħ/2mω) is 11.4 Å. The polaron is bound by 157 meV, and its mass is 0.78.", "Holes, at H: the conductivity mass is 18, and α uses ⟨√m⟩² = 18, over 3 bands. Summed over the polar modes, α is 14.95, and with a mean phonon of 61 meV the length √(ħ/2mω) is 1.9 Å. The polaron is bound by 1630 meV, and its mass is 14000. The bands' mixing, which is left out, would make the polaron heavier. The polaron's binding and mass are unsure, since so strongly coupled a carrier may well trap itself and hop, which a large polaron's model doesn't describe. None of these numbers for the holes counts as a value, since in r²SCAN another valley, or a flat stretch of the band, lies within 0.05 eV of their edge, and the model leaves that out.", "The remaining notes are on the crystal's structure and ground state.", "Learned potentials relaxed some other structures of this formula and put them higher, and DFT didn't calculate them, so one may still be lower."]}, "run_times": {"this_property": ["r²SCAN DFPT Γ-point phonons, permittivity and Born charges with their ground state (23 atoms, 3×3×3 k-mesh): 75 s on 16 vCPUs (AMD EPYC).", "r²SCAN single point with band energies, 2 runs (23 atoms, 3×3×3 k-mesh, bands at 49 k-points): 10 to 19 s each on 16 vCPUs (AMD EPYC).", "r²SCAN single point with band energies, 2 runs (23 atoms, 3×3×3 k-mesh, bands at 2 k-points): 4 s each on 4 vCPUs (AMD EPYC).", "Together these used 28 vCPU-minutes."]}}